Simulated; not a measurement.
{"formula": "Ni2HfSn", "space_group": "Fm-3m", "property": "surface energy and work function", "of": {"face": "(1 1 1)", "terminations": ["Hf, with Ni at 0.90 Å beneath it as cut", "Ni, with Sn at 0.90 Å beneath it as cut"]}, "method": {"name": "r²SCAN on a slab", "program": "dft", "known_error": "In our r²SCAN tests, work functions were 0.2 eV too low on average and up to 0.7 (37 faces of 16 crystals), and five elements' mean surface energies within 21% of measurement; compounds' are untested."}, "notes": ["The slab has no spin, so any moment that Ni would take up at the face is left out.", "The surface stress is rough: in our test on one face of a metal, it went from 0.8 to 1.9 N/m with the mesh and the thickness.", "The cut breaks 23.8 Ni–Hf (2.70 Å), 17.9 Hf–Sn (3.11 Å), 17.9 Ni–Ni (3.11 Å) and 11.9 Ni–Sn (2.70 Å) bonds per nm², for the two new faces together.", "The slab's two sides differ, so its energy and stress are their means, and any pair of numbers is in the order of the terminations.", "The slab is bare and stoichiometric. A learned potential (PET-OMat) chose its cut and starting positions, from which r²SCAN relaxed it, with its middle held. A reconstruction may have been missed, and no other thickness was tried.", "The values leave out spin–orbit coupling.", "The remaining notes are on the crystal's structure and ground state.", "A real form can lie above another if it is made at high pressure or temperature. DFT can also misrank two forms, as r²SCAN puts rutile above anatase, and hcp Co above bcc."], "structure": {"cell": {"a": 6.227}, "sites": [["Ni", "8c", 0.25, 0.25, 0.25], ["Hf", "4a", 0, 0, 0], ["Sn", "4b", 0.5, 0.5, 0.5]], "relaxed_in": "r²SCAN", "starting_structure": "a measured one from the Crystallography Open Database", "slab": {"atoms": 16, "thickness_A": 14.4, "surface_cell": {"a": 4.4, "b": 4.4, "gamma": 120.0}}}, "values": {"mean_surface_energy_J_per_m2": 1.93, "work_function_eV": [3.14, 4.07], "mean_tensile_surface_stress_averaged_over_directions_N_per_m": 2.4, "outer_atoms_move_out_from_slab_middle_A": [{"Hf": -0.16}, {"Ni": -0.36}]}, "ground_state": {"method": "r²SCAN", "program": "dft", "energy_above_hull_meV_per_atom": 71, "magnetic_order": "none"}, "notes_on_the_results": {"notes": ["Another cut of this face gives 1.76 J/m².", "The remaining notes are on the crystal's structure and ground state.", "Another structure of this formula, one from OQMD in space group P6_3/mmc, lies 25 meV per atom below the crystal."]}, "run_times": {"this_property": ["The learned potential PET-OMat, first guess at the structure, which DFT may not use (4 atoms): 8 s on 4 vCPUs (Intel Xeon).", "The learned potential PET-OMat, screening and relaxations of candidate slabs, 3 runs (at most 112 atoms): from 26 s (1 face) to 2.0 min (8 faces) on 16 vCPUs (AMD EPYC), summing to 3.1 min.", "r²SCAN relaxation in a fixed cell, 5 runs (cell with vacuum): from 21 s (20 atoms, 81 k-points, 4 steps) to 78 s (32 atoms, 45 k-points, 5 steps) on 16 vCPUs (AMD EPYC), summing to 4.0 min.", "r²SCAN single point, 6 runs: from 25 s (16 atoms, 169 k-points, cell with vacuum) to 74 s (40 atoms, 81 k-points, cell with vacuum) on 16 vCPUs (AMD EPYC), summing to 5.7 min.", "r²SCAN single point, 4 runs: from 21 s (4 atoms, 3,211 k-points) to 41 s (4 atoms, 3,510 k-points) on 4 vCPUs (AMD EPYC), summing to 2.0 min.", "Together these used 3.6 vCPU-hours.", "These runs were for 5 cuts of its faces together."]}}